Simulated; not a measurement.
{"formula": "Sr2Ca2Bi2S", "space_group": "I4/mmm", "property": "lattice thermal conductivity", "of": {"temperature_K": 300}, "method": {"name": "harmonic phonons by finite displacements in r²SCAN+rVV10", "program": "Our DFT code for the forces and phonopy 4.13 for the interpolation, with our own scripts for the force constants and sums", "known_error": "In our tests of r²SCAN, 11 of 136 crystals with a measured structure had an imaginary mode, and in 7 crystals whose lowest mode was at 20i to 73i cm⁻¹, VASP's lay within 9 cm⁻¹ of it."}, "notes": ["Wavevectors q are in the reciprocal axes of the conventional cell.", "The vibrations are calculated without spin–orbit coupling, which can shift them with such heavy atoms.", "The remaining notes are on the crystal's structure and ground state.", "Without spin–orbit coupling, the gap in r²SCAN+rVV10 of a compound of Pb, Bi or Po can be far wider than the real one, as it is in PbTe and Bi₂Te₃.", "With spin–orbit coupling a gap in r²SCAN+rVV10 is usually too narrow, so it needn't be nearer the real one than the gap without."], "structure": {"cell": {"a": 5.201, "c": 17.346}, "sites": [["Sr", "4e", 0, 0, 0.1738], ["Ca", "4c", 0, 0.5, 0], ["Bi", "4e", 0, 0, 0.3684], ["S", "2a", 0, 0, 0]], "relaxed_in": "r²SCAN+rVV10", "starting_structure": "a calculated one from the Alexandria database"}, "values": {"conductivity_W_per_m_K": null}, "ground_state": {"method": "r²SCAN+rVV10", "program": "our DFT code", "energy_above_hull_meV_per_atom": 0, "magnetic_order": "none"}, "notes_on_the_results": {"notes": ["No conductivity was calculated, since the Boltzmann equation needs every phonon to be real.", "There are imaginary modes at 1 of the 4 wavevectors that were calculated. The lowest calculated mode is 29i cm⁻¹ at q = (1/2, 1/2, 0). It has 100% of its kinetic energy on Ca, and moves the atoms mostly perpendicular to c. Ca moves furthest. So the crystal would distort at 0 K, unless zero-point motion prevents it. Heat can make such a structure stable, which harmonic phonons can't show."]}, "run_times": {"this_property": ["Our DFT code, r²SCAN+rVV10 single point (7 atoms, 144 k-points): 24 s on 4 vCPUs (AMD EPYC).", "Our DFT code, r²SCAN+rVV10 single point, 24 runs: from 11 s (7 atoms, 144 k-points) to 26 s (14 atoms, 72 k-points) on 16 vCPUs (AMD EPYC), summing to 6.5 min.", "Our DFT code, r²SCAN DFPT permittivity and Born charges with their ground state (7 atoms, 100 k-points, 8×8×8 k-mesh for the density and further k-points of its own for the field's response): 34 s on 16 vCPUs (AMD EPYC).", "phonopy, phonon spectrum and thermal properties from given force constants (7 atoms): 2 s on 4 vCPUs (AMD EPYC).", "phonopy, phonon density of states from given force constants (7 atoms): 2 s on 4 vCPUs (AMD EPYC).", "Together these used 1.9 vCPU-hours."]}}